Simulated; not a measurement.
{"film": "organosilicate glass (SiCOH) with one methyl group to each Si", "guest": "Ga", "charge": "+1", "method": "Plane-wave PAW DFT in our DFT code, at Γ, in fixed periodic cells with one added atom of the guest. Many starts were proposed by a learned potential, and r²SCAN found every structure here, with a cutoff of 330 eV, coarse grids and a held total spin. Energies are single points at those structures, with a free spin and the program's search for lower electronic states, in r²SCAN, r²SCAN+rVV10 and PBEsol at 570 eV, and in HSE06 and DD-PBE0 at 510 eV. (The cutoffs are smooth, and the program's warnings quote their upper ends, 10% higher.) Another method may prefer another site, spin or path than r²SCAN's. DD-PBE0 is PBE0 with 1/ε∞ of exact exchange, here 0.47. A full shell with a wide gap was tested for a magnetic state only in r²SCAN. There is no spin–orbit coupling, and no thermal or zero-point term. A cell's highest filled and lowest empty Kohn–Sham levels are given where they lie at the guest, shifted for its images, which can put them outside the gap.", "cells": "The film is modelled by 5 periodic cells, with no surface, which were chosen from 12 for a low energy and a wide gap. Each was built from chosen groups, with no dangling bond, by Wooten, Winer and Weaire's bond switching on our own rough springs, at a chosen 1.3 g/cm³, so its chemistry is assumed, and a deposited film has more defects. The learned potential PET-MAD-S 1.6 then relaxed each, with or without a brief anneal, and kept whichever of 70 or more local disturbances lowered it, and r²SCAN+rVV10 relaxed it to zero stress. This record uses 3 of them.", "check_against_measurements": "This film and charge haven't been checked. In the method's main check, which it missed, singly charged ions' barriers in SiO₂ and As₂Se₃ were about a quarter too low. Six looser comparisons were from 56% too low to 31% too high, and four disputed or doubtful measurements were missed by factors of 2 to 9.", "known_errors": "Cells' barriers scatter by a median 21% of their mean. A missed chain leaves a barrier too high, and a missed site too low. Searched twice as hard from another seed, 11 barriers under 2.8 eV moved by a mean of 7% (37% at worst). Higher ones are usually too high: 11 moved by a mean of 12% (39% at worst), mostly downwards. The RPA, at r²SCAN's structures, differed from 113 full shells' barriers by a mean of 4%, and VASP's r²SCAN from 14 barriers by 1%. In cells four times as large, 9 barriers at charge +1 moved by a mean of 1.4%, and 3 other saddles weren't found again. Real films have rarer and deeper traps, and other defects, than a few small cells do.", "film_alone": {"atoms_in_a_cell": {"Si": 22, "C": 22, "O": 33, "H": 66}, "density_g_per_cm3": 1.5, "r²SCAN_permittivity_at_Γ_as_a_median_of_three_cells": {"static": 3.07, "optical": 2.14}, "gap_at_Γ_eV": {"r²SCAN": 6.06, "r²SCAN+rVV10": 5.91, "PBEsol": 5.47, "HSE06": 6.88, "DD-PBE0": 9.55}}, "definitions": "A cell's barrier is the highest top on the lowest chain of hops found that takes the guest from its lowest site to a site at least 10 Å away, and counts from the lowest site. The search, in r²SCAN, pulled the guest from the low sites in many directions, ran elastic bands between some of them, converged the saddles that mattered, and relaxed to both sides of each. The other methods were run only at the first site and r²SCAN's one or two highest tops, so they can miss their own highest. It's that atom's own barrier, with no field and no other defect. The charge is the whole cell's, and the barrier has no correction for its images. The film's strain energy is that of its atoms as they stand, with the guest taken away, over the untouched film. Its lasting change compares the last site with the first, each emptied and relaxed. Two of the film's atoms count as bonded up to 0.33 Å over their covalent radii's sum, unless both are Si, Ge, B or P and they share two or more N, O or C neighbours. A bond is listed as broken or made only if their distance also changes by over 0.5 Å, and a metal's contacts with metals, Si or Ge aren't listed.", "this_charge's_mean_energy_over_the_stablest_at_mid-gap_eV": {"r²SCAN": 0.0, "HSE06": 0.0}, "mean_barrier_eV": {"r²SCAN": 0.77, "r²SCAN+rVV10": 0.79, "PBEsol": 0.73, "HSE06": 0.76, "DD-PBE0": 0.77}, "methods_spread_percent_of_r²SCAN's": 8, "methods_agree_on_the_cells'_order": false, "rates": {"about": "log₁₀ of the rate a second of such a move, from each method's mean barrier, with an assumed prefactor of 10¹³ a second, no field, and the film and the charge unchanged. An error of 0.2 eV is 1.5 powers of ten at 400 °C.", "100 °C": {"r²SCAN": 2.6, "r²SCAN+rVV10": 2.3, "PBEsol": 3.1, "HSE06": 2.7, "DD-PBE0": 2.6, "r²SCAN's_slowest_and_fastest_cells": [1.9, 3.0]}, "400 °C": {"r²SCAN": 7.2, "r²SCAN+rVV10": 7.1, "PBEsol": 7.5, "HSE06": 7.3, "DD-PBE0": 7.2, "r²SCAN's_slowest_and_fastest_cells": [6.9, 7.4]}}, "by_cell": {"cell 1": {"search": "150 pulls and 6 bands met 70 sites and 25 converged saddles, in 8,820 force calls, of which the last 3,742 gained little or nothing.", "barrier_eV": {"r²SCAN": 0.82, "r²SCAN+rVV10": 0.84, "PBEsol": 0.79, "HSE06": 0.77, "DD-PBE0": 0.8}, "r²SCAN": {"lowest_site": {"film's_bonds_changed": "none", "neighbours_Å": "O 2.31, O 2.36", "guest's_Bader_charge_e": 0.82, "cell's_moment_μB": 0, "lowest_empty_level": {"over_the_film's_valence_edge_eV": 4.35, "share_on_the_guest": 0.53}, "film's_strain_energy_eV": 0.48, "atoms_within_3.6_Å_of_the_guest_xyz": "O 1.28 -0.92 -1.69; O 1.63 1.48 0.83; O 1.52 -1.67 1.45; O 1.41 1.61 -1.71; H -1.64 -1.97 1.58; O 0.36 -2.98 -0.48; Si 1.77 2.56 -0.42; Si 0.57 -2.98 1.13; Si 2.03 0.32 -2.50; H -0.70 1.39 2.85; Si 1.06 -2.56 -1.89; H -2.69 -1.40 -1.60; H -2.78 1.68 1.16; Si 1.72 1.66 2.50; C -1.06 -2.82 1.97"}, "highest_top": {"distance_from_the_lowest_site_Å": 9.0, "film's_bonds_changed_since_then": "none", "neighbours_Å": "none (the nearest is H at 2.54)", "guest's_Bader_charge_e": 0.85, "cell's_moment_μB": 0, "lowest_empty_level": {"over_the_film's_valence_edge_eV": 3.38, "share_on_the_guest": 0.59}, "film's_strain_energy_eV": 0.56, "atoms_within_3.6_Å_of_the_guest_xyz": "H -0.24 -2.46 0.59; H -2.30 -0.69 -0.86; O -1.46 -0.46 2.22; O -0.14 -1.41 -2.30; H -2.58 0.94 -0.19; H 0.81 2.69 -0.08; C -2.90 -0.11 -0.16; H -0.85 2.74 -0.73; C -0.31 -3.23 -0.18; O -0.95 0.83 -3.11; C 0.08 3.31 -0.61; Si 0.52 -2.81 -1.77; Si -2.95 -0.78 1.58; H 0.83 -2.58 2.34"}, "hops": [{"top_eV": 0.78, "neighbours_at_the_top_Å": "O 2.21, O 2.28", "next_site_eV": 0.6, "neighbours_there_Å": "O 2.26, O 2.34", "guest_moves_Å": 4.3, "film's_largest_move_Å": 1.8}, {"top_eV": 0.79, "neighbours_at_the_top_Å": "O 2.24", "next_site_eV": 0.63, "neighbours_there_Å": "O 2.35, O 2.35", "guest_moves_Å": 2.3, "film's_largest_move_Å": 1.8}, {"top_eV": 0.75, "top_is": "the highest point of a pull or a band, as no saddle converged", "neighbours_at_the_top_Å": "O 2.26, O 2.29", "next_site_eV": 0.63, "neighbours_there_Å": "O 2.28, O 2.29", "guest_moves_Å": 3.2, "film's_largest_move_Å": 2.1}, {"top_eV": 0.82, "neighbours_at_the_top_Å": "none (the nearest is H at 2.54)", "next_site_eV": 0.55, "neighbours_there_Å": "O 2.27, O 2.28", "guest_moves_Å": 2.4, "film's_largest_move_Å": 1.6}], "film's_bonds_changed_at_the_end": "none", "lasting_change_in_the_film_eV": 0.0}}, "cell 2": {"search": "156 pulls and 6 bands met 74 sites and 23 converged saddles, in 9,356 force calls, of which the last 3,777 gained little or nothing.", "barrier_eV": {"r²SCAN": 0.76, "r²SCAN+rVV10": 0.75, "PBEsol": 0.66, "HSE06": 0.76, "DD-PBE0": 0.79}, "r²SCAN": {"lowest_site": {"film's_bonds_changed": "none", "neighbours_Å": "O 2.23, O 2.34", "guest's_Bader_charge_e": 0.81, "cell's_moment_μB": 0, "lowest_empty_level": {"over_the_film's_valence_edge_eV": 3.93, "share_on_the_guest": 0.52}, "film's_strain_energy_eV": 0.46, "atoms_within_3.6_Å_of_the_guest_xyz": "O -0.50 0.62 -2.08; O 1.37 -0.98 -1.63; H -1.26 -2.21 0.41; H -2.22 -1.49 -0.92; H -0.18 2.67 0.97; Si 0.74 -0.13 -2.91; H -1.66 2.00 1.71; C -1.92 -2.42 -0.43; O 3.03 0.63 -0.52; Si 2.91 -0.92 -0.97; H 2.42 -1.77 1.31; C -0.78 2.62 1.89; H -3.00 1.38 -0.57; H -0.17 2.15 2.67; Si -1.58 1.85 -2.52; H -1.37 -3.02 -1.15"}, "highest_top": {"distance_from_the_lowest_site_Å": 3.8, "film's_bonds_changed_since_then": "none", "neighbours_Å": "O 2.41", "guest's_Bader_charge_e": 0.82, "cell's_moment_μB": 0, "lowest_empty_level": {"over_the_film's_valence_edge_eV": 3.33, "share_on_the_guest": 0.54}, "film's_strain_energy_eV": 0.59, "atoms_within_3.6_Å_of_the_guest_xyz": "O 0.65 1.67 -1.61; H -1.43 -1.11 -1.59; H 0.21 -1.87 -1.65; H 0.26 2.17 1.54; H 1.01 -0.63 2.43; O 2.57 0.98 -0.04; C -0.87 -2.04 -1.72; Si 1.72 2.30 -0.50; C 0.66 2.93 0.87; H 1.99 -1.89 1.64; C 1.27 -1.70 2.44; H -2.62 1.12 1.58; O -0.68 -3.14 0.86; H -0.18 3.47 0.45"}, "hops": [{"top_eV": 0.37, "top_is": "the highest point of a pull or a band, as no saddle converged", "neighbours_at_the_top_Å": "none (the nearest is O at 2.53)", "next_site_eV": 0.14, "neighbours_there_Å": "O 2.32, O 2.36", "guest_moves_Å": 3.8, "film's_largest_move_Å": 1.3, "lesser_sites_passed": 1}, {"top_eV": 0.76, "neighbours_at_the_top_Å": "O 2.41", "next_site_eV": 0.38, "neighbours_there_Å": "O 2.21", "guest_moves_Å": 5.9, "film's_largest_move_Å": 1.1}, {"top_eV": 0.52, "neighbours_at_the_top_Å": "O 2.15", "next_site_eV": 0.29, "neighbours_there_Å": "O 2.36, O 2.47", "guest_moves_Å": 3.3, "film's_largest_move_Å": 1.7}, {"top_eV": 0.68, "neighbours_at_the_top_Å": "O 2.40, O 2.47", "next_site_eV": 0.16, "neighbours_there_Å": "O 2.26, O 2.27", "guest_moves_Å": 6.1, "film's_largest_move_Å": 1.8, "lesser_sites_passed": 3}], "film's_bonds_changed_at_the_end": "none", "lasting_change_in_the_film_eV": 0.0}}, "cell 3": {"search": "212 pulls and 7 bands met 123 sites and 34 converged saddles, in 13,304 force calls, of which the last 3,752 gained little or nothing.", "barrier_eV": {"r²SCAN": 0.74, "r²SCAN+rVV10": 0.76, "PBEsol": 0.74, "HSE06": 0.76, "DD-PBE0": 0.74}, "r²SCAN": {"lowest_site": {"film's_bonds_changed": "none", "neighbours_Å": "O 2.38, O 2.39", "guest's_Bader_charge_e": 0.83, "cell's_moment_μB": 0, "lowest_empty_level": {"over_the_film's_valence_edge_eV": 4.1, "share_on_the_guest": 0.52}, "film's_strain_energy_eV": 0.61, "atoms_within_3.6_Å_of_the_guest_xyz": "O 1.63 -0.66 1.61; O -1.92 -1.24 -0.70; O 0.19 -2.60 -0.39; O -0.69 -0.43 2.54; H -2.64 1.14 0.95; H 0.25 -0.24 -3.04; H -2.45 1.82 -0.67; Si 0.87 -0.19 3.00; Si -1.33 -2.75 -1.01; H 3.00 -0.41 -1.15; C -3.10 1.21 -0.04; Si 3.01 -1.41 1.09; Si -3.38 -0.45 -0.77"}, "highest_top": {"distance_from_the_lowest_site_Å": 5.1, "film's_bonds_changed_since_then": "none", "neighbours_Å": "O 2.13", "guest's_Bader_charge_e": 0.83, "cell's_moment_μB": 0, "lowest_empty_level": {"over_the_film's_valence_edge_eV": 3.33, "share_on_the_guest": 0.63}, "film's_strain_energy_eV": 0.87, "atoms_within_3.6_Å_of_the_guest_xyz": "O -0.64 2.03 -0.16; O 0.67 1.79 1.97; H -1.91 -0.02 -2.01; H 0.68 -1.68 -2.11; H 1.16 -1.57 2.25; Si 0.46 2.88 0.79; H -2.97 0.07 -0.59; C -2.64 0.60 -1.49; H 2.48 -0.44 1.86; Si -1.98 2.29 -1.14; C 1.76 -0.74 2.63; O 0.62 1.54 -2.90; Si 0.74 0.70 3.19; C 0.50 -1.32 -3.12; H -0.86 -3.35 0.01; O 1.84 2.93 -0.05; H -0.57 -1.21 -3.27; O -0.81 0.31 3.45"}, "hops": [{"top_eV": 0.71, "neighbours_at_the_top_Å": "O 2.35", "next_site_eV": 0.2, "neighbours_there_Å": "O 2.26, O 2.40", "guest_moves_Å": 3.6, "film's_largest_move_Å": 1.7}, {"top_eV": 0.74, "neighbours_at_the_top_Å": "O 2.13", "next_site_eV": 0.26, "neighbours_there_Å": "O 2.27", "guest_moves_Å": 5.4, "film's_largest_move_Å": 2.7, "lesser_sites_passed": 2}, {"top_eV": 0.5, "neighbours_at_the_top_Å": "O 2.43", "next_site_eV": 0.21, "neighbours_there_Å": "O 2.22, O 2.34", "guest_moves_Å": 3.0, "film's_largest_move_Å": 0.8}, {"top_eV": 0.56, "neighbours_at_the_top_Å": "O 2.29", "next_site_eV": 0.56, "neighbours_there_Å": "O 2.28", "guest_moves_Å": 2.3, "film's_largest_move_Å": 0.8}], "film's_bonds_changed_at_the_end": "none", "lasting_change_in_the_film_eV": -0.07}}}, "run_times": ["further relaxations at one charge, in r²SCAN at the searches' cutoff, in our DFT code, 3 runs (144 atoms): 1,170 to 2,323 s each on 8 vCPUs (Intel Xeon).", "a stretch of the search for hops, in r²SCAN at the searches' cutoff, in our DFT code, 5 runs (144 atoms): 3,818 to 7,852 s each on 16 vCPUs (AMD EPYC, Intel Xeon).", "single points in r²SCAN, with the search for lower states, in our DFT code, 10 runs (143 to 144 atoms): 95 to 479 s each on 8 vCPUs (AMD EPYC, AMD EPYC 9755, Intel Xeon).", "single points in r²SCAN, then r²SCAN+rVV10, then PBEsol, with the search for lower states, in our DFT code, 9 runs (144 atoms): 54 to 147 s each on 8 vCPUs (AMD EPYC, AMD EPYC 9755, Intel Xeon).", "single points in HSE06, then DD-PBE0, with the search for lower states, in our DFT code, 8 runs (144 atoms): 17 to 26 s each on one H100.", "relaxations of the film with the guest taken out, in r²SCAN at the searches' cutoff, in our DFT code, 3 runs (143 atoms): 195 to 332 s each on 4 vCPUs (AMD EPYC 9755, Intel Xeon).", "bands that could complete a lower chain, in r²SCAN at the searches' cutoff, in our DFT code (144 atoms): 42 s on one H100.", "a stretch of the search for hops, in r²SCAN at the searches' cutoff, in our DFT code (144 atoms): 356 s on one H100.", "single points in HSE06, then DD-PBE0, with the search for lower states, in our DFT code (144 atoms): 197 s on 16 vCPUs (Intel Xeon)."]}